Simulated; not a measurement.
{"formula": "Pr2TiO5", "space_group": "Pnma", "property": "band gap", "method": {"name": "HSE06, without phonons or spin–orbit coupling", "program": "our DFT code"}, "notes": ["HSE06's band edges were sought on its k-mesh, at points where the ground state's bands lie at or near their edges, and where its own levels pointed to a narrower gap. So a place that symmetry doesn't fix is usually taken from those bands, and is only rough.", "Real 4f levels can lie within the gap, and absorb light below it.", "Coordinates of k are in the reciprocal axes of the conventional cell.", "The remaining notes are on the crystal's structure and ground state.", "Pr is calculated as trivalent, with its 4f electrons held in the core, so their moment and levels are left out. Its PAW file is pslibrary's, regenerated with an added f projector that was set by agreement with VASP.", "Pr's filled 4f level can really lie above the anions' bands, and narrow the gap greatly. Pr₂O₃'s measured optical gap is 3.9 eV (quoted by Boust et al., arXiv:2110.00400), while in our test HSE06 gave 5.3 with Pr's 4f shell frozen."], "structure": {"cell": {"a": 10.866, "b": 3.878, "c": 11.531}, "sites": [["Pr", "4c", 0.1031, 0.25, 0.2186], ["Pr", "4c", 0.138, 0.25, 0.5562], ["Ti", "4c", 0.1852, 0.25, 0.8744], ["O", "4c", 0.0264, 0.25, 0.8392], ["O", "4c", 0.2229, 0.25, 0.0338], ["O", "4c", 0.2641, 0.25, 0.3772], ["O", "4c", 0.2695, 0.25, 0.7299], ["O", "4c", 0.4907, 0.25, 0.1036]], "relaxed_in": "r²SCAN", "starting_structure": "a calculated one from the Materials Project"}, "values": {"band_gap_eV": 5.16, "gap_type": "indirect", "valence_top_at": "near k = (0.46, 0.36, 0)", "conduction_bottom_at": "Γ", "least_direct_gap_eV": 5.27, "least_direct_gap_at": "Γ"}, "ground_state": {"method": "r²SCAN", "program": "our DFT code", "energy_above_hull_meV_per_atom": 0, "band_gap_eV": 3.87, "magnetic_order_without_4f_moments": "none"}, "notes_on_the_results": {"on_the_method": {"known_error": "In our tests on 35 oxides of early transition metals to which it gave over 4 eV, HSE06's gap was always wider than the measured one, mostly an edge of absorption, by 1.0 eV on average."}}, "run_times": {"this_property": ["Our DFT code, HSE06 single point with band energies (32 atoms, 12 k-points, bands at 6 k-points): 6.3 min on 16 vCPUs (AMD EPYC)."]}}